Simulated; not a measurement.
{"step": "CCC* → C2* + C*", "face": "NiSi(111)", "about": "Part of a network of reactions for the thermal atomic layer deposition of NiSi on itself. The slab was cut from the crystal at rev-vdW-DF2's lattice (a = 5.156, b = 3.364, c = 5.600 Å), and is 8.2 Å thick, with its lowest 57% of atoms held and Ni and Si outermost. In rev-vdW-DF2 it had the lowest surface energy, by only 1 to 3%, of 39 endings of 9 low-index faces that aren't polar, each in its smallest cell, at chemical potentials midway between those of the film's equilibria with its two neighbouring solids. In rev-vdW-DF2's tests of this slab with Cl, CO and an adatom, a finer k-mesh than the energies' moved an energy of adsorption by up to 0.01 eV (0.8%), a wider cell (where the site was the same) by 0.009 eV (0.7%), and more held layers by 0.03 eV (2.3%), where the percentages are of those energies' mean size.", "method": "Plane-wave PAW DFT in our DFT code. rev-vdW-DF2 made the structures and vibrations, from starts that learned potentials proposed, and r²SCAN+rVV10, optB88-vdW and RPBE are single points on those structures. optB88-vdW is close kin to rev-vdW-DF2, so their agreement shows little, and RPBE has no dispersion, so it binds large fragments too weakly. A star marks what is adsorbed. Each fragment is alone in its cell on a clean face, where a film that grows is crowded and rough. Energies are electronic, with no zero-point energy unless they say so. The slab is Ni42Si48, with its lowest 51 atoms held, in a cell of 1.16 nm² by 22.5 Å, with a dipole correction. Its k-mesh is 2×2 shifted for structures and 3×3 shifted for energies, which are extrapolated from a Gaussian smearing of 0.2 eV. Each energy had a search for lower electronic states. rev-vdW-DF2's also tested for a magnet, and the other methods have spin only where it found one. Wavenumbers are with the slab held still, so by the reduced mass the stretch of a bond to one of its atoms is too low, by up to about half where that atom is much the lighter. Reactants and products are each at their lowest found, and apart, from runs that aren't among those timed here. Atoms count as bonded within 1.22 times the sum of their covalent radii plus 0.1 Å, and hollows of different stacking aren't told apart.", "search": "The learned potential PET-MAD began 18 scans and 40 guesses with the bonds half made, and refined the lowest, which it also tried at 24 other places. Another learned potential climbed from 32 copies of the lowest tops. DFT tried 4 of the lowest paths, and a lower one may exist. Moves between sites and conformers are taken to be faster than the step. One calculator jumped between all these structures, which is the likely cause of any warning on its trajectory's energy.", "known_errors": ["Against 15 barriers of small molecules on Ru, Rh, Ir and NiAl, derived from measurements (three are those of functionals that match molecular beams, one of them RPBE), the mean absolute error was 0.41 eV (46% of the mean size) in rev-vdW-DF2, 0.50 (55%) in r²SCAN+rVV10, 0.35 (39%) in optB88-vdW and 0.16 (18%) in RPBE. On average rev-vdW-DF2 put the 7 from the gas 0.56 eV (77%) too low, the 5 splittings on the surface 0.29 eV (31%) too low and the 3 recombinations 0.28 eV (22%) too high. In rev-vdW-DF2, 29 differences between them of over 0.2 eV (0.87 on average) were 58% off, and 86% had the right sign. So rev-vdW-DF2 missed our pass mark (0.2 eV and 25%, with differences under 50% off and 85% right in sign). RPBE met it. Trends between faces are barely tested. No measured case had a halogen, a precursor or a large ligand, or was on Mo or a silicide.", "No measured case had B, Si, P, a bare cluster or a C–C scission, and the error in an energy of formation grows with each atom.", "A random 162 steps were searched again on PET-MAD alone, about three times as hard and from another seed. In rev-vdW-DF2 its top was over 0.1 eV lower (about 14% of a typical barrier) in 24, and that much higher in 11. Only 10 of the lower ones were converged saddles that lead to the products, and those were at most 0.5 eV lower.", "As a test of the program alone, VASP made r²SCAN+rVV10 single points on the same structures for 1099 steps of smaller fragments without spin. Its barriers differed from our DFT code's by a mean 0.004 eV (0.6% of their mean size), and by at most 0.03."], "outcome": "The top is a saddle that was converged on DFT's forces, with a negative curvature along its mode. DFT relaxations from its two sides gave the structures before and after it. Those could stop at 0.05 eV/Å, so either may be a shelf and no true minimum.", "top_above_the_reactants_eV": {"rev-vdW-DF2": 2.1, "r²SCAN+rVV10": 2.23, "optB88-vdW": 2.07, "RPBE": 2.04, "range": "0.19 eV, 9% of their mean size (0.16 eV without RPBE)"}, "reaction_energy_eV": {"rev-vdW-DF2": 0.24, "r²SCAN+rVV10": 0.09, "optB88-vdW": 0.21, "RPBE": 0.14, "range": "0.15 eV, 88% of their mean size (0.15 eV without RPBE)", "signs": "agree"}, "rates": {"about": "By transition-state theory, at kT/h over the highest in free energy of the top and the two sides, with no tunnelling, diffusion or count of equivalent paths. Where two fragments meet, a constant is per site, and is to be multiplied by both coverages. The adsorbate's atoms vibrate harmonically on a rigid slab, with imaginary modes and those under 50 cm⁻¹ raised to that, which understates the entropy of what is loosely bound.", "°C": [200, 300, 400], "forward": {"rev-vdW-DF2_zero_point_change_to_the_top_eV": -0.07, "rev-vdW-DF2_prefactor_over_the_top_at_300_°C_per_s": "1.8e+13", "log10_rate_constant_per_s": {"rev-vdW-DF2": [-8.4, -4.6, -1.9], "r²SCAN+rVV10": [-9.8, -5.7, -2.8], "optB88-vdW": [-8.1, -4.3, -1.6], "RPBE": [-7.8, -4.0, -1.4], "range": [2.0, 1.7, 1.4], "range_without_RPBE": [1.7, 1.4, 1.2]}}, "backward": {"rev-vdW-DF2_zero_point_change_to_the_top_eV": -0.05, "rev-vdW-DF2_prefactor_over_the_top_at_300_°C_per_s": "2.0e+13", "log10_rate_constant_per_s": {"rev-vdW-DF2": [-6.1, -2.7, -0.2], "r²SCAN+rVV10": [-9.1, -5.1, -2.3], "optB88-vdW": [-6.1, -2.6, -0.2], "RPBE": [-6.6, -3.0, -0.5], "range": [3.0, 2.5, 2.1], "range_without_RPBE": [3.0, 2.5, 2.1]}}}, "in_rev-vdW-DF2": {"apart": {"CCC*": "C to 1 Ni and 2 Si; C to 1 Ni and 1 Si (×2)", "C*": "C to 1 Ni and 3 Si", "C2*": "C to 1 Ni and 2 Si (×2)"}, "along_the_path": {"before": {"eV_against_the_top_on_the_structures_mesh": -1.05, "parting_C1–C2_Å": 1.46, "bonded": "C to 2 Si; C to 1 Si; C to 1 Ni and 1 Si"}, "top": {"eV_against_the_top_on_the_structures_mesh": 0.0, "parting_C1–C2_Å": 2.12, "bonded": "C to 1 Ni and 2 Si (×2); C to 2 Si"}, "after": {"eV_against_the_top_on_the_structures_mesh": -1.3, "parting_C1–C2_Å": 3.02, "bonded": "C to 2 Ni and 2 Si; C to 2 Si; C to 1 Ni and 1 Si"}}, "at_the_top": {"bonds_to_the_slab_Å": {"C1–Si(s)": [1.79, 1.81], "C1–Ni(s)": [2.05], "C2–Si(s)": [1.84, 2.21], "C3–Ni(s)": [1.91], "C3–Si(s)": [1.99, 2.14]}, "own_bonds_Å": {"C2–C3": 1.32}, "bader_charge_e": -3.46, "bader_charges_e": {"C1": -1.7, "C2": -0.82, "C3": -0.94}, "work_function_eV": {"clean": 4.92, "with_it": 4.99}, "d_band_centre_of_the_bonded_atoms_when_clean_eV": -2.05, "largest_move_of_a_slab_atom_Å": 0.55, "wavenumbers_cm-1": "367i 244 360 365 395 441 611 910 1463", "structure_Å": "C1 0.00 0.00 0.19; C2 -0.87 -1.86 0.72; C3 -2.16 -2.02 0.49; Ni(s) 0.51 -0.66 -1.68; Si(s) -1.68 -0.13 -0.40; Si(s) 1.81 0.13 0.23; Si(s) 0.47 -2.63 -0.28; Si(s) -2.70 -3.67 -0.48; Ni(s) -3.70 -1.20 -0.30"}}, "doubts": ["Some of these results are doubtful; see the notes after them."], "notes_on_the_results": {"doubts": ["C* moves distant atoms of the slab by up to 0.46 Å, so its energy may include a change of the face itself."]}, "run_times": ["a search for a fragment's poses with the learned potential PET-MAD (93 atoms): 675 s on 16 vCPUs (AMD EPYC).", "a search for a step's saddles with the learned potential PET-MAD (93 atoms): 545 s on 16 vCPUs (AMD EPYC).", "rev-vdW-DF2 search for a saddle and its ends in our DFT code, with the learned potential PET-MAD choosing the steps, 2 runs (93 atoms): 563 to 1,197 s each on 16 vCPUs (AMD EPYC).", "rev-vdW-DF2 relaxation of a slab in our DFT code (90 atoms): 40 s on 16 vCPUs (AMD EPYC).", "rev-vdW-DF2 single point on a slab in our DFT code, with a search for lower electronic states, 3 runs (90 to 93 atoms): 17 to 255 s each on 16 vCPUs (AMD EPYC).", "r²SCAN+rVV10 single point on a slab in our DFT code, with a search for lower electronic states, 2 runs (90 to 93 atoms): 106 to 178 s each on 16 vCPUs (AMD EPYC).", "optB88-vdW single point on a slab in our DFT code, with a search for lower electronic states, 2 runs (90 to 93 atoms): 37 to 80 s each on 16 vCPUs (AMD EPYC).", "RPBE single point on a slab in our DFT code, with a search for lower electronic states, 2 runs (90 to 93 atoms): 27 to 51 s each on 16 vCPUs (AMD EPYC).", "searches for saddles and their ends with a learned potential, and not DFT (93 atoms): 18 s on one shared H100.", "rev-vdW-DF2 force constants of an adsorbate by finite differences in our DFT code (93 atoms): 333 s on 16 vCPUs (AMD EPYC)."]}